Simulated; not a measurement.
{"formula": "Nb3B2", "space_group": "P4/mbm", "property": "thermal expansion", "method": {"name": "the quasi-harmonic approximation to first order (Grüneisen's relation), by finite displacements in r²SCAN", "program": "The DFT code for the forces and stresses, with our own scripts for the phonons and their sums", "known_error": "In our test of r²SCAN on 24 metals, mostly elements, the mean coefficient near 300 K was typically 10% from the measured one, and nine in ten were within 27%, while along an axis r²SCAN and PBEsol differed by up to 7 × 10⁻⁶/K in seven metals, and by 17 in a layered one."}, "notes": ["The phonons are frozen waves at 2 special wavevectors, in supercells of up to 20 atoms, with the crystal pulled and pushed by up to 0.8%.", "The modes and the stiffness are kept as at 0 K, so above 300 K a real crystal's coefficient usually rises further than these do.", "The full quasi-harmonic approximation, which lets the crystal soften as it swells and here, as a simplification, takes each frequency as a straight line in the strain, is no surer than the first order.", "The middle third of the modes may mix unlike ones, so its mean frequency may be that of none of them.", "In our test, a finer set of wavevectors typically moved the Grüneisen parameter of a group of modes by under 0.1, but by up to 0.4, and its mean frequency by up to 6%.", "The listed modes are at the volume of 0 K, and their Grüneisen parameters are for pressure from all sides. A single mode's is less sure than a group's, above all at a low frequency.", "In a metal the axes are much less sure than their mean.", "Left out are defects, melting and other changes of phase, and any anharmonicity beyond the modes' shift with strain.", "A mean coefficient is over the directions, and at one temperature unless a range is named. The bulk moduli are Reuss's bound. Those at 0 and 300 K are the static lattice's at those temperatures' volumes, so they have only the softening that comes from swelling. The modes are grouped by frequency, and their Grüneisen parameters are weighted by heat capacity. Those, the thermal pressures and any compliances are at the volume of 0 K with zero-point motion, and the mean coefficient is the thermal pressure over three times the modulus there."], "values": {"mean_linear_expansion_at_300_K_1e-6_per_K": 5.3, "expansion_by_axis_at_300_K_1e-6_per_K": {"a": 5.0, "b": 5.0, "c": 5.7}, "thermal_pressure_by_axis_at_300_K_MPa_per_K": {"a": 3.8, "b": 3.8, "c": 3.8}, "compliances_at_0_K_per_TPa": {"S11 + S12": 1.87, "S13": -0.53, "S33": 2.55}, "mean_linear_expansion_by_temperature_1e-6_per_K": {"100 K": 1.9, "200 K": 4.1, "300 K": 5.3, "400 K": 5.8, "500 K": 6.2, "700 K": 6.5, "1000 K": 6.7, "1300 K": 6.8}, "mean_linear_expansion_from_300_to_1000_K_1e-6_per_K": 6.3, "fully_quasi_harmonic_expansion_at_300_K_1e-6_per_K": 5.4, "electrons_part_of_expansion_1e-6_per_K": 0.1, "mean_gruneisen_parameter_at_300_K": 1.47, "mean_frequency_by_third_of_the_modes_cm-1": {"lowest": 194, "middle": 295, "highest": 537}, "gruneisen_parameter_by_third_of_the_modes": {"lowest": 1.3, "middle": 1.5, "highest": 1.6}, "part_of_mean_expansion_by_third_of_the_modes_1e-6_per_K": {"lowest": 1.9, "middle": 1.9, "highest": 1.4}, "thermal_pressure_at_300_K_MPa_per_K": 3.8, "zero_point_swelling_percent_of_volume": 0.51, "volume_at_300_K_Å3_per_atom": 12.79, "density_at_300_K_g_per_cm3": 7.8, "static_bulk_modulus_GPa": 244, "bulk_modulus_at_0_K_GPa": 240, "bulk_modulus_at_300_K_GPa": 238, "heat_capacity_at_constant_pressure_at_300_K_J_per_K_mol_atoms": 20.0, "specific_heat_at_300_K_J_per_g_K": 0.333, "electrons_part_of_heat_capacity_J_per_K_mol_atoms": 0.2, "calculated_wavevectors": [{"at": "M", "percent_of_zone": 50.0, "modes_as_cm-1_and_gruneisen_parameter": [[158, 1.3], [158, 1.3], [162, 1.3], [162, 1.3], [165, 1.3], [165, 1.3], [167, 1.0], [167, 1.0], [221, 1.66], [221, 1.66], [232, 1.51], [232, 1.51], [241, 1.5], [241, 1.5], [260, 1.24], [260, 1.24], [278, 1.53], [278, 1.53], [463, 1.71], [463, 1.71], [472, 1.68], [472, 1.68], [481, 1.51], [481, 1.51], [520, 1.61], [520, 1.61], [552, 1.46], [552, 1.46], [621, 1.67], [621, 1.67]]}, {"at": "A", "percent_of_zone": 50.0, "modes_as_cm-1_and_gruneisen_parameter": [[195, 1.27], [195, 1.27], [206, 1.41], [206, 1.41], [218, 1.5], [218, 1.5], [223, 1.24], [223, 1.24], [225, 1.41], [225, 1.41], [231, 1.19], [231, 1.19], [239, 1.49], [239, 1.49], [270, 1.67], [270, 1.67], [273, 1.83], [273, 1.83], [460, 1.65], [460, 1.65], [506, 1.77], [506, 1.77], [515, 1.5], [515, 1.5], [539, 1.53], [539, 1.53], [550, 1.31], [550, 1.31], [617, 1.69], [617, 1.69]]}]}, "measured": ["Measured: density 8 g/cm³ (X-ray).", "Measured: linear thermal expansion coefficient 13.8 10⁻⁶/K (300 to 1300 K)."], "structure": {"cell": {"a": 6.206, "c": 3.296}, "sites": [["Nb", "2a", 0, 0, 0], ["Nb", "4h", 0.1784, 0.6784, 0.5], ["B", "4g", 0.3946, 0.8946, 0]], "relaxed_in": "r²SCAN", "starting_structure": "a calculated one from the Materials Project"}, "ground_state": {"method": "r²SCAN", "program": "dft", "energy_above_hull_meV_per_atom": 0, "magnetic_order": "none"}, "notes_on_the_results": {"notes": ["The wavevectors were chosen by the learned potentials PET-OMAD and PET-MAD, which give 6.0 and 7.1 × 10⁻⁶/K for the mean coefficient, on structures that the potentials relaxed and DFT didn't. In our tests such a set typically missed a denser one's mean coefficient by 1%, and one time in ten by 4%, and an axis by three times as much.", "No mode at these wavevectors has a negative Grüneisen parameter.", "In DFT the crystal has no imaginary mode at the wavevectors that were calculated for these numbers, near the volume that zero-point motion gives it. The electrons are smeared by 0.25 eV, which can hide an instability that comes from states near the Fermi level. The crystal is stable throughout the zone in the learned potentials PET-OMAD, PET-MAD and PET-OMat, on structures that the potentials relaxed and DFT didn't.", "A separate calculation of its harmonic spectrum, by frozen waves, found no imaginary mode at its own wavevectors."]}, "run_times": {"this_property": ["The learned potential PET-OMAD, relaxation, and quasi-harmonic phonons in supercells (10-atom unit cell): 85 s on 4 vCPUs (AMD EPYC).", "The learned potential PET-MAD, relaxation, and quasi-harmonic phonons in supercells (10-atom unit cell): 2.3 min on 4 vCPUs (AMD EPYC).", "The learned potential PET-OMat, relaxation, and quasi-harmonic phonons in supercells (10-atom unit cell): 85 s on 4 vCPUs (AMD EPYC).", "r²SCAN single point, 14 runs (10 atoms, 448 k-points): 12 to 18 s each on 4 vCPUs (AMD EPYC), summing to 3.6 min.", "r²SCAN single point, 24 runs (20 atoms): from 15 s (108 k-points) to 32 s (5×5×5 k-mesh) on 16 vCPUs (AMD EPYC), summing to 7.9 min.", "Together these used 2.7 vCPU-hours."]}}